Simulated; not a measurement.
{"material": "P4₂/ncm AuBr(001) on P6₃/mmc CaIn₂P₂(10-10)", "family": "junctions of semiconductors and insulators", "design": {"substrate": "CaIn2P2", "film": "AuBr", "fit": 1}, "method": "One abrupt interface between two stoichiometric slabs in vacuum, at 0 K, with the film strained to the substrate. Indices are on the axes of each space group's standard setting. Each crystal was relaxed beforehand in r²SCAN+rVV10 in VASP. The learned potential PET-MAD ranked its faces and endings, and with D3 chose the arrangement, and but for magnetic metals and some other magnets set the film's thinning and inner displacements and each slab's far face, which DFT holds as they are. r²SCAN+rVV10 in our DFT code (PAW, 480 eV, dipole correction) relaxed up to 6 Å on each side of the interface, and the same atoms of each slab alone, for up to three pairs of endings. The values are those of the pair with the highest work of separation less the cost of its two cuts, which is the potential's less what the bare slabs gain in DFT. Band edges are those of the unstrained bulk crystals in HSE06, plus any spin–orbit shift from r²SCAN in VASP, lined up by the atoms' potentials in each slab's middle, and followed to the interface along any field there.", "check_against_measurements": {"summary": "The valence offsets were compared with published measurements on 103 pairs, whatever face was measured, and the conduction offsets on 40, many of them derived from measured gaps. They were 0.91 and 0.93 eV off (root mean square). Half of the valence offsets were within 0.38 eV, but 19 missed by over 1 eV, and the worst by 3.9 eV. Sorted afterwards, those with a face that is said to be made neutral by a partly filled plane, or with a warning of a field, did no better than predicting no change, and those with a gap of over 6 eV were about 1.2 eV off. The work and the dipole are unchecked. About a fifth of the library was added after this comparison: most of its magnets, ordered alloys and semimetals, every crystal of over 24 atoms, and those with Pr, Nd or a noble gas.", "properties": {"valence offset": {"bar": "missed, with a mean error in a change of 0.92 eV, against a bar of 0.35 and 1.76 for predicting no change", "least_change_taken_as_resolved": "0.95 eV"}, "conduction offset": {"bar": "missed, with a mean error in a change of 0.70 eV, against a bar of 0.35 and 1.42 for predicting no change", "least_change_taken_as_resolved": "0.95 eV"}}}, "warnings": ["Nothing tests how far the two crystals would react in time, or whether this interface could be grown. Other faces, endings or oxygen contents can give very different values."], "caution": "Some of these results are doubtful; see the notes after them.", "substrate": {"formula": "CaIn2P2", "space_group": "P6_3/mmc", "lattice_lengths_A": [4.036, 4.036, 17.422], "face": "(10-10)", "cells_in_the_ending": 1, "outer_planes_before_relaxing": "In₂, P₂ at 1.2 Å, Ca₂ at 2.3 Å", "on_the_relaxed_bare_face": "each element's outermost atom lies at a depth of 0.0 Å for In, 0.5 Å for P and 1.9 Å for Ca", "hse06_gap_eV": 1.14, "r2scan_rvv10_gap_without_spin_orbit_coupling_eV": 0.86, "spin_orbit_coupling_included": true, "bare_ionisation_energy_eV": 3.31, "bare_electron_affinity_eV": 2.17}, "film": {"formula": "AuBr", "space_group": "P4_2/ncm", "lattice_lengths_A": [4.184, 4.184, 12.564], "face": "(001)", "cells_in_the_ending": 1, "outer_planes_before_relaxing": "Br, Au₂ at 2.0 Å", "on_the_relaxed_bare_face": "each element's outermost atom lies at a depth of 0.0 Å for Br and 2.0 Å for Au", "note": "The lattice lengths are the unstrained crystal's, and the bare levels the strained film's.", "hse06_gap_eV": 2.5, "r2scan_rvv10_gap_without_spin_orbit_coupling_eV": 1.82, "spin_orbit_coupling_included": true, "bare_ionisation_energy_eV": 5.79, "bare_electron_affinity_eV": 3.29}, "fit": "4 cells of AuBr(001) on 1 of CaIn₂P₂(10-10), with [100] along [1-210], in 70.3 Å² and 118 atoms; the film is strained by +4.1% and −3.5% in the plane and −0.1% along its normal", "values": {"valence_offset_eV": -0.92, "conduction_offset_eV": 0.44, "work_of_separation_J_per_m2": 0.27, "shortest_distance_across_A": 2.62, "interface_dipole_eV": 1.56, "alignment": "straddling (type I), with the lower conduction edge in CaIn₂P₂ and the higher valence edge in CaIn₂P₂"}, "standard_errors": {}, "definitions": {"valence_offset_eV": "The film's valence edge less the substrate's.", "conduction_offset_eV": "The film's conduction edge less the substrate's.", "work_of_separation_J_per_m2": "The energy to part the interface into two relaxed slabs, with the film still strained.", "shortest_distance_across_A": "The shortest distance between an atom of the substrate and one of the film.", "interface_dipole_eV": "How far joining raises the film's levels against the substrate's, from where a common vacuum level puts them."}, "search": ["the learned potential PET-MAD, with D3's dispersion, relaxed 32 placings, and has a work of separation of 0.35 J/m² for this one", "CaIn₂P₂ ends, before relaxing and in one cell of its face, in In₂, P₂ at 1.2 Å, Ca₂ at 2.3 Å", "AuBr ends, before relaxing and in one cell of its face, in Br, Au₂ at 2.0 Å"], "other_endings": [], "bonding": "shortest distance across 2.62 Å (Au–In, the film's atom first); contacts within 1.17 times their covalent radii and 0.7 Å of both atoms' shortest: Au–In 1.4 per nm² at 2.62 Å, Br–In 1.4 per nm² at 3.04 Å, Br–Ca 1.4 per nm² at 3.31 Å", "structure": {"cell_A": [[4.036, 0.0, 0.0], [0.0, 17.422, 0.0], [0.0, 0.0, 57.6]], "symbols": "In In P P Ca Ca In In P P In In P P Ca Ca In In P P In In P P Ca Ca In In P P In In P P Ca Ca In In P P In In P P Ca Ca In In P P In In P P Ca Ca In In P P In In P P Ca Ca P P In In Br Au Au Br Br Au Au Br Br Au Au Br Br Au Au Br Br Au Au Br Br Au Au Br Br Au Au Br Br Au Au Br Br Au Au Br Br Au Au Br Br Au Au Br Br Au Au Br", "substrate_atoms": 70, "positions_from_the_learned_potential_A": [[4.04, 14.46, 7.05], [4.03, 11.68, 7.07], [2.02, 10.34, 7.76], [2.02, 15.81, 7.74], [4.03, 0.17, 9.09], [4.03, 8.54, 9.09], [2.02, 14.47, 10.13], [2.02, 11.67, 10.14], [2.02, 6.94, 10.11], [2.01, 1.78, 10.12], [4.03, 2.98, 11.21], [4.03, 5.74, 11.2], [4.03, 10.52, 11.28], [4.03, 15.62, 11.28], [2.02, 0.08, 12.45], [2.02, 8.63, 12.45], [4.04, 14.46, 13.62], [4.04, 11.68, 13.62], [4.04, 6.92, 13.62], [4.04, 1.79, 13.62], [2.02, 2.97, 14.79], [2.02, 5.75, 14.79], [2.02, 10.5, 14.79], [2.02, 15.63, 14.79], [4.04, 0.0, 15.95], [4.04, 8.71, 15.95], [2.02, 14.46, 17.12], [2.02, 11.68, 17.12], [2.02, 6.92, 17.12], [2.02, 1.79, 17.12], [0.0, 2.97, 18.28], [0.0, 5.75, 18.28], [0.0, 10.5, 18.28], [0.0, 15.63, 18.28], [2.02, 0.0, 19.45], [2.02, 8.71, 19.45], [4.04, 14.46, 20.61], [4.04, 11.68, 20.61], [4.04, 6.92, 20.61], [4.04, 1.79, 20.61], [2.02, 2.97, 21.78], [2.02, 5.75, 21.78], [2.02, 10.5, 21.78], [2.02, 15.63, 21.78], [4.04, 0.0, 22.94], [4.04, 8.71, 22.94], [2.02, 14.46, 24.11], [2.02, 11.68, 24.11], [2.02, 6.92, 24.11], [2.02, 1.79, 24.11], [0.0, 2.97, 25.27], [0.0, 5.75, 25.27], [0.0, 10.5, 25.27], [0.0, 15.63, 25.27], [2.01, 17.34, 26.48], [2.02, 8.76, 26.5], [4.02, 14.47, 27.74], [0.01, 11.68, 27.73], [0.0, 6.92, 27.57], [4.02, 1.76, 27.57], [1.99, 2.94, 28.71], [2.02, 5.73, 28.71], [2.03, 10.49, 28.79], [2.0, 15.66, 28.81], [4.01, 17.29, 29.95], [0.01, 8.92, 30.01], [2.05, 7.0, 30.92], [1.99, 1.72, 31.04], [4.01, 3.14, 31.76], [0.04, 5.94, 32.06], [0.95, 10.28, 50.55], [1.95, 11.37, 48.55], [3.97, 9.2, 48.55], [2.96, 12.47, 46.57], [0.94, 10.29, 44.28], [3.97, 11.38, 42.3], [1.95, 9.21, 42.3], [2.96, 12.46, 40.32], [1.16, 10.44, 37.71], [2.12, 11.81, 35.86], [0.19, 9.81, 35.49], [3.02, 13.08, 33.86], [0.95, 5.93, 50.55], [1.95, 7.02, 48.55], [3.97, 4.84, 48.55], [2.96, 8.11, 46.57], [0.94, 5.94, 44.28], [3.97, 7.03, 42.3], [1.95, 4.85, 42.3], [2.96, 8.11, 40.32], [1.6, 6.48, 36.99], [2.31, 7.83, 34.97], [0.37, 5.96, 34.67], [3.2, 9.46, 33.19], [0.95, 1.57, 50.55], [1.95, 2.66, 48.55], [3.97, 0.49, 48.55], [2.96, 3.76, 46.57], [0.94, 1.58, 44.28], [3.97, 2.67, 42.3], [1.95, 0.5, 42.3], [2.96, 3.75, 40.32], [0.81, 1.48, 38.31], [1.94, 2.55, 36.44], [3.99, 0.52, 36.15], [2.84, 3.61, 34.48], [0.95, 14.64, 50.55], [1.95, 15.73, 48.55], [3.97, 13.55, 48.55], [2.96, 16.83, 46.57], [0.94, 14.65, 44.28], [3.97, 15.74, 42.3], [1.95, 13.56, 42.3], [2.96, 16.82, 40.32], [1.06, 14.75, 38.05], [2.02, 15.91, 36.05], [0.04, 13.87, 35.98], [3.03, 17.03, 34.0]], "relaxed_positions_A": [[4.04, 14.46, 7.05], [4.03, 11.68, 7.07], [2.02, 10.34, 7.76], [2.02, 15.81, 7.74], [4.03, 0.17, 9.09], [4.03, 8.54, 9.09], [2.02, 14.47, 10.13], [2.02, 11.67, 10.14], [2.02, 6.94, 10.11], [2.01, 1.78, 10.12], [4.03, 2.98, 11.21], [4.03, 5.74, 11.2], [4.03, 10.52, 11.28], [4.03, 15.62, 11.28], [2.02, 0.08, 12.45], [2.02, 8.63, 12.45], [4.04, 14.46, 13.62], [4.04, 11.68, 13.62], [4.04, 6.92, 13.62], [4.04, 1.79, 13.62], [2.02, 2.97, 14.79], [2.02, 5.75, 14.79], [2.02, 10.5, 14.79], [2.02, 15.63, 14.79], [4.04, 0.0, 15.95], [4.04, 8.71, 15.95], [2.02, 14.46, 17.12], [2.02, 11.68, 17.12], [2.02, 6.92, 17.12], [2.02, 1.79, 17.12], [0.0, 2.97, 18.28], [0.0, 5.75, 18.28], [0.0, 10.5, 18.28], [0.0, 15.63, 18.28], [2.02, 0.0, 19.45], [2.02, 8.71, 19.45], [4.04, 14.46, 20.61], [4.04, 11.68, 20.61], [4.04, 6.92, 20.61], [4.04, 1.79, 20.61], [2.02, 2.97, 21.78], [2.02, 5.75, 21.78], [2.02, 10.5, 21.78], [2.02, 15.63, 21.78], [4.04, 0.0, 22.94], [4.04, 8.71, 22.94], [2.02, 14.46, 24.11], [2.02, 11.68, 24.11], [2.02, 6.92, 24.11], [2.02, 1.79, 24.11], [0.0, 2.97, 25.27], [0.0, 5.75, 25.27], [0.0, 10.5, 25.27], [0.0, 15.63, 25.27], [2.01, 17.36, 26.47], [2.02, 8.76, 26.49], [4.03, 14.49, 27.71], [0.0, 11.63, 27.71], [-0.0, 6.92, 27.59], [4.02, 1.76, 27.58], [2.0, 2.93, 28.72], [2.01, 5.72, 28.71], [2.02, 10.51, 28.82], [2.01, 15.64, 28.82], [4.02, 17.3, 29.92], [0.01, 8.88, 30.02], [2.04, 6.97, 30.95], [1.99, 1.72, 31.06], [4.0, 3.13, 31.78], [0.03, 5.96, 32.13], [0.95, 10.27, 50.53], [1.95, 11.36, 48.54], [3.98, 9.18, 48.54], [2.96, 12.45, 46.56], [0.95, 10.27, 44.27], [3.97, 11.37, 42.29], [1.96, 9.19, 42.28], [2.96, 12.45, 40.3], [1.19, 10.48, 37.65], [2.14, 11.83, 35.78], [0.22, 9.82, 35.44], [3.02, 13.13, 33.81], [0.95, 5.91, 50.53], [1.95, 7.0, 48.54], [3.98, 4.83, 48.54], [2.96, 8.1, 46.56], [0.95, 5.92, 44.27], [3.97, 7.01, 42.29], [1.96, 4.84, 42.28], [2.96, 8.09, 40.3], [1.72, 6.52, 37.0], [2.32, 7.87, 34.97], [0.37, 6.0, 34.73], [3.19, 9.5, 33.16], [0.95, 1.56, 50.53], [1.95, 2.64, 48.54], [3.98, 0.47, 48.54], [2.96, 3.74, 46.56], [0.95, 1.56, 44.27], [3.97, 2.66, 42.29], [1.96, 0.48, 42.28], [2.96, 3.74, 40.3], [0.8, 1.45, 38.32], [1.91, 2.55, 36.45], [3.96, 0.51, 36.17], [2.88, 3.67, 34.56], [0.95, 14.62, 50.53], [1.95, 15.71, 48.54], [3.98, 13.54, 48.54], [2.96, 16.81, 46.56], [0.95, 14.63, 44.27], [3.97, 15.72, 42.29], [1.96, 13.55, 42.28], [2.96, 16.8, 40.3], [1.06, 14.72, 38.03], [2.02, 15.93, 36.05], [0.05, 13.88, 35.93], [2.98, 17.09, 34.02]], "largest_force_eV_per_A": 0.016}, "notes_on_the_results": {"warnings": ["Alone, the slab of CaIn₂P₂ has states deep in its gap, as a face that isn't fully reconstructed does. Its bare levels, the dipole and the work may therefore be far from a real surface's, and so may the line-up where the crystals hardly bond.", "The joined cell has next to no gap in r²SCAN, so the offsets depend on how the states there are filled.", "The joined cell has rearranged, moving an atom of Au in AuBr by 1.8 Å, and another search could end elsewhere.", "The calculated cell of AuBr differs in shape from its measured one by over 5%, so the fit and the strains may not be the real crystal's."]}, "run_times": ["structure search with the learned potential PET-MAD and D3 (118 atoms): 150 s on 16 vCPUs (AMD EPYC).", "r²SCAN+rVV10 potentials and edges of a bulk crystal in our DFT code, 2 runs (8 to 10 atoms): 5 to 14 s each on 16 vCPUs (AMD EPYC, Intel Xeon).", "HSE06 band edges of a bulk crystal in our DFT code, 2 runs (8 to 10 atoms): 9 to 13 s each on 16 vCPUs (AMD EPYC, Intel Xeon).", "r²SCAN+rVV10 relaxation of a slab in our DFT code, 3 runs (48 to 118 atoms): 35 to 1,770 s each on 16 vCPUs (Intel Xeon).", "r²SCAN+rVV10 single point of a slab in our DFT code, 3 runs (48 to 118 atoms): 45 to 280 s each on 16 vCPUs (Intel Xeon)."]}